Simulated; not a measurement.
{"formula": "BiZr2O2", "space_group": "I4/mmm", "property": "surface energy and work function", "of": {"face": "(0 0 1)", "termination": "half a plane of Bi, with Zr at 1.75 Å beneath it as cut"}, "method": {"name": "r²SCAN on a slab", "program": "dft", "known_error": "In our r²SCAN tests, work functions were 0.2 eV too low on average and up to 0.7 (37 faces of 16 crystals), and five elements' mean surface energies within 21% of measurement; compounds' are untested."}, "notes": ["The surface stress is rough: in our test on one face of a metal, it went from 0.8 to 1.9 N/m with the mesh and the thickness.", "The cut leaves half of one plane on each side, and a face that ends in a whole plane can have very different values.", "The cut breaks 28.3 Bi–Zr (3.19 Å) and 7.1 Zr–Zr (3.51 Å) bonds per nm², for the two new faces together.", "The slab is bare and stoichiometric. A learned potential (PET-OMat) chose its cut and starting positions, from which r²SCAN relaxed it. A reconstruction may have been missed, and no other thickness was tried.", "The values leave out spin–orbit coupling."], "caution": "Some of these results are doubtful; see the notes after them.", "values": {"surface_energy_J_per_m2": 0.89, "work_function_eV": 5.07, "tensile_surface_stress_averaged_over_directions_N_per_m": 4.9, "outer_atoms_move_out_from_slab_middle_A": {"Bi": 0.16}}, "structure": {"cell": {"a": 3.762, "c": 11.509}, "sites": [["Bi", "2a", 0, 0, 0], ["Zr", "4e", 0, 0, 0.3476], ["O", "4d", 0, 0.5, 0.25]], "relaxed_in": "r²SCAN", "starting_structure": "a calculated one from the Alexandria database", "slab": {"atoms": 30, "thickness_A": 17.3, "surface_cell": {"a": 3.76, "b": 7.52, "gamma": 90.0}}}, "ground_state": {"method": "r²SCAN", "program": "dft", "energy_above_hull_meV_per_atom": 67, "magnetic_order": "none"}, "notes_on_the_results": {"notes": ["Relaxing moves O atoms by up to 2.0 Å, so the values are of a face that has rearranged, and may no longer end as it was cut."]}, "run_times": {"this_property": ["The learned potential PET-OMat, first guess at the structure, which DFT may not use (5 atoms): 9 s on 4 vCPUs (AMD EPYC).", "The learned potential PET-OMat, screening and relaxations of candidate slabs, 3 runs (at most 112 atoms): from 31 s (1 face) to 2.0 min (12 faces) on 16 vCPUs (AMD EPYC), summing to 3.1 min.", "r²SCAN relaxation in a fixed cell, 2 runs (30 atoms, 50 k-points, cell with vacuum): 36 s (6 steps) and 64 s (7 steps) on 16 vCPUs (AMD EPYC).", "r²SCAN single point, 2 runs: 34 s (30 atoms, 120 k-points, cell with vacuum) and 35 s (10 atoms, 1,440 k-points) on 16 vCPUs (AMD EPYC).", "r²SCAN single point (30 atoms, 105 k-points, cell with vacuum): 4 s on one H100 GPU.", "r²SCAN single point (5 atoms, 2,625 k-points): 27 s on 4 vCPUs (AMD EPYC 9R45).", "r²SCAN relaxation in a fixed cell, 2 runs (cell with vacuum): 42 s (20 atoms, 60 k-points, 7 steps) and 46 s (40 atoms, 30 k-points, 6 steps) on 16 vCPUs.", "r²SCAN single point, 3 runs: from 39 s (20 atoms, 135 k-points, cell with vacuum) to 2.4 min (40 atoms, 72 k-points, cell with vacuum) on 16 vCPUs (Intel Xeon), summing to 3.9 min.", "r²SCAN single point (5 atoms, 2,565 k-points): 83 s on 4 vCPUs (Intel Xeon).", "Together these used 3.1 vCPU-hours and 4 s of an H100.", "These runs were for 4 cuts of its faces together."]}}